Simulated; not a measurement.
{"formula": "La2Y2Sn2O", "space_group": "I4/mmm", "property": "surface energy and work function", "of": {"face": "(1 0 3)", "terminations": ["YO, with Sn at 0.41 Å beneath it as cut", "Sn, with La at 1.31 Å beneath it as cut"]}, "method": {"name": "r²SCAN on a slab", "program": "dft", "known_error": "In our r²SCAN tests on four faces of Fe and Ni, work functions were 0.25 to 1.0 eV too low, and Fe's mean surface energy matched measurement; other magnets' are untested."}, "notes": ["The slab was started in the crystal's magnetic order, and no other was tried at the face.", "The surface stress is rough: in our test on one face of a metal, it went from 0.8 to 1.9 N/m with the mesh and the thickness.", "The cut breaks 11.5 La–Sn (3.39 to 3.41 Å), 7.7 La–Y (3.86 Å), 3.8 Y–Sn (3.25 Å), 3.8 Y–Y (3.29 Å), 1.9 La–O (3.08 Å) and 1.9 Y–O (2.33 Å) bonds per nm², for the two new faces together.", "The slab's two sides differ, so its energy and stress are their means, and any pair of numbers is in the order of the terminations.", "The slab is bare and stoichiometric. A learned potential (PET-OMat) chose its cut and starting positions, from which r²SCAN relaxed it, with its middle held. A reconstruction may have been missed, and no other thickness was tried.", "The values leave out spin–orbit coupling.", "The remaining notes are on the crystal's structure and ground state.", "r²SCAN can give a metal moments that are too large, or that the real one lacks, and can choose the wrong order."], "values": {"mean_surface_energy_J_per_m2": 1.1, "work_function_eV": [2.93, 3.78], "mean_tensile_surface_stress_averaged_over_directions_N_per_m": 0.8, "outer_atoms_move_out_from_slab_middle_A": [{"Y": -0.03, "O": -0.32}, {"Sn": -0.16}]}, "structure": {"cell": {"a": 4.657, "c": 17.518}, "sites": [["La", "4e", 0, 0, 0.1758], ["Y", "4c", 0, 0.5, 0], ["Sn", "4e", 0, 0, 0.3706], ["O", "2a", 0, 0, 0]], "relaxed_in": "r²SCAN", "starting_structure": "a guess, made by putting other elements into another crystal's structure, and relaxing or resizing it with learned potentials", "slab": {"atoms": 21, "thickness_A": 10.9, "surface_cell": {"a": 4.66, "b": 11.44, "gamma": 101.7}}}, "ground_state": {"method": "r²SCAN", "program": "dft", "energy_above_hull_meV_per_atom": 0, "magnetic_order": "ferromagnetic"}, "notes_on_the_results": {"notes": ["Another cut of this face gives 1.12 J/m²."]}, "run_times": {"this_property": ["The learned potential PET-OMat, first guess at the structure, which DFT may not use (7 atoms): 9 s on 4 vCPUs (Intel Xeon).", "The learned potential PET-OMat, screening and relaxations of candidate slabs, 3 runs (at most 96 atoms): from 41 s (1 face) to 3.4 min (13 faces) on 16 vCPUs (AMD EPYC), summing to 4.9 min.", "r²SCAN relaxation in a fixed cell, 5 runs (spin-polarised, cell with vacuum): from 36 s (14 atoms, 64 k-points, 7 steps) to 4.3 min (21 atoms, 32 k-points, 6 steps) on 16 vCPUs, summing to 15 min.", "r²SCAN single point, 10 runs (spin-polarised): from 18 s (14 atoms, 144 k-points, cell with vacuum) to 7.6 min (21 atoms, 60 k-points, cell with vacuum) on 16 vCPUs, summing to 32 min.", "Together these used 14 vCPU-hours.", "These runs were for 5 cuts of its faces together."]}}